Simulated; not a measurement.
{"formula": "Co3Rh", "space_group": "Pm-3m", "property": "Bader charges", "method": {"name": "r²SCAN, with Bader's analysis of the density", "program": "our DFT code", "known_error": "In our tests on over 100 crystals, our DFT code's and VASP's mean charges of an element differed by 0.01 e in the median, and by about 0.3 e at most, in perchlorates, where our DFT code's match a calculation with all the electrons."}, "notes": ["A Bader charge is not an oxidation state: in a salt it's usually smaller, and in an alloy it also counts how the atoms share the space.", "Our own script averages the atoms' charges, and gives any maximum of the density on a bond between two like atoms of a non-metal or metalloid to those atoms.", "Electrons between the atoms, as in an electride, count as an atom's unless the density has a maximum there.", "The remaining notes are on the crystal's structure and ground state.", "r²SCAN puts the magnetic metals Cr, Fe and Co too low in energy beside many of their compounds, so one that has been made can seem unstable, most of all where that element is among its competing phases.", "r²SCAN can give a metal moments that are too large, or that the real one lacks, and can choose the wrong order."], "caution": "The crystal's structure or ground state is in some doubt; see the notes after the results.", "values": {"mean_charges_e": {"Co": 0.2, "Rh": -0.59}, "mean_basin_volumes_Å3": {"Co": 10.8, "Rh": 15.3}}, "structure": {"cell": {"a": 3.623}, "sites": [["Co", "3c", 0, 0.5, 0.5], ["Rh", "1a", 0, 0, 0]], "relaxed_in": "r²SCAN", "starting_structure": "a calculated one from the Open Quantum Materials Database"}, "ground_state": {"method": "r²SCAN", "program": "our DFT code", "energy_above_hull_meV_per_atom": 18, "magnetic_order": "ferromagnetic"}, "notes_on_the_results": {"notes": ["The remaining notes are on the crystal's structure and ground state.", "The ground state leaves out spin–orbit coupling, which is strong on Rh, and can change or remove the moments, and with them the order and any gap."]}, "run_times": {"this_property": ["Our DFT code, r²SCAN single point with Bader charges (4 atoms, 4,394 k-points, spin-polarised): 38 s on 4 vCPUs (AMD EPYC)."]}}